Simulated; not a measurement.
{"formula": "VNi3Pt6", "space_group": "P2_1/m", "property": "plasma frequency and Fermi velocity", "method": {"name": "r²SCAN", "program": "The DFT code and BoltzTraP2 26.3.1", "known_error": "In our tests on 28 metals, its plasma frequencies missed the measured ones by 13% in the median and were mostly too high, most of all in the magnets Fe and FeSn, at 1.7 and 2.6 times the measured."}, "notes": ["BoltzTraP2 interpolated the bands from 4318 irreducible k-points. The sums over the Fermi surface are at 300 K, without spin–orbit coupling. The plasma frequency is Drude's, unscreened. All electrons are taken to have one mean free path λ, which isn't calculated. Correlations that make electrons heavier are left out.", "These are the figures of the magnetic order that is given, and can change much with that order.", "The remaining notes are on the crystal's structure and ground state.", "r²SCAN can give a metal moments that are too large, or that the real one lacks, and can choose the wrong order."], "values": {"plasma_frequency_eV": 3.27, "rms_fermi_velocity_1e5_m_per_s": 2.64, "resistivity_times_mean_free_path_1e-16_ohm_m2": 15.1, "lowest_plasma_frequency_eV": 3.06, "highest_plasma_frequency_eV": 3.57, "resistivity_times_mean_free_path_along_best_axis_1e-16_ohm_m2": 13.0, "resistivity_times_mean_free_path_along_worst_axis_1e-16_ohm_m2": 16.8, "spin_polarisation_of_current_percent": 42}, "structure": {"cell": {"a": 8.358, "b": 3.854, "c": 8.609, "beta": 91.89}, "sites": [["V", "2e", 0.0563, 0.25, 0.3915], ["Ni", "2e", 0.2543, 0.25, 0.9996], ["Ni", "2e", 0.4489, 0.25, 0.6033], ["Ni", "2e", 0.6504, 0.25, 0.1935], ["Pt", "2e", 0.1518, 0.25, 0.6967], ["Pt", "2e", 0.3623, 0.25, 0.3091], ["Pt", "2e", 0.5429, 0.25, 0.9003], ["Pt", "2e", 0.7461, 0.25, 0.491], ["Pt", "2e", 0.8462, 0.25, 0.7941], ["Pt", "2e", 0.9445, 0.25, 0.0998]], "relaxed_in": "r²SCAN", "starting_structure": "a calculated one from the Alexandria database"}, "ground_state": {"method": "r²SCAN", "program": "dft", "energy_above_hull_meV_per_atom": 33, "magnetic_order": "ferrimagnetic"}, "notes_on_the_results": {"notes": ["The plasma frequency is 3.57 eV along b, 3.17 at 7° from [10−1] and 3.06 at 9° from [101], with a root mean square of 3.27.", "The resistivity times λ is 13.0 × 10⁻¹⁶ Ω m² along b, 16.1 along [10−1] and 16.8 at 2° from [101], with a harmonic mean of 15.1.", "The mean plasma frequency is 2.76 eV for the majority spin and 1.76 eV for the minority spin, which add in squares. In these sums the two spins have 0.20 and 0.62 states per eV and atom, with root-mean-square velocities of 4.52 and 1.63 × 10⁵ m/s. With one relaxation time, the current's spin polarisation is 42%, in favour of the majority spin."]}, "run_times": {"this_property": ["r²SCAN single point with band energies, 38 runs (20 atoms, 330 k-points, spin-polarised): from 78 s (bands at 160 k-points) to 5.1 min (bands at 240 k-points) on 16 vCPUs, summing to 1.7 h.", "BoltzTraP2, band interpolation and Boltzmann transport, 4 runs (20 atoms): from 7 s (31 bands, 82 irreducible k-points) to 19 s (31 bands, 1,525 irreducible k-points) on 4 vCPUs (Intel Xeon), summing to 43 s.", "BoltzTraP2, band interpolation and Boltzmann transport (20 atoms, 31 bands, 4,318 irreducible k-points): 61 s on 32 vCPUs (AMD EPYC).", "Together these used 28 vCPU-hours."]}}